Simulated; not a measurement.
{"formula": "Ge5Si11", "space_group": "Cm", "property": "self-trapping of a carrier as a small polaron", "of": {"carrier": "hole"}, "method": {"name": "r²SCAN supercell at one k-point, searched from several distortions in PBEsol, with the carrier's self-interaction avoided by taking its energy from an orbital of the distorted, neutral cell and its forces from a run with a twentieth of it", "program": "VASP 6.6.1, with our DFT code for the permittivities", "known_error": "In 34 cases in oxides and halides, of which only three were free holes, it agreed with measurement on whether a carrier traps itself."}, "notes": ["The supercell has 96 atoms, and its images lie 11.7 Å apart. In that cell, at one mean-value k-point, away from Γ, VASP relaxed three starting distortions with PBEsol, in which none bound the hole, and then the likeliest of them with r²SCAN. In r²SCAN, at that k-point, the undistorted cell's highest filled orbital is 54% on Si and 46% on Ge, counting only what lies within spheres about the atoms.", "A starting distortion around a single atom was calculated for Ge, and for no other element.", "Only a few of the crystal's bonds and sites were distorted, so a trap elsewhere isn't ruled out."], "structure": {"cell": {"a": 27.809, "b": 3.895, "c": 13.492, "beta": 113.83}, "sites": [["Ge", "2a", 0, 0, 0], ["Ge", "2a", 0.028, 0, 0.3565], ["Ge", "2a", 0.1241, 0, 0.4375], ["Ge", "2a", 0.4036, 0, 0.1725], ["Ge", "2a", 0.528, 0, 0.6073], ["Ge", "2a", 0.6534, 0, 0.0443], ["Ge", "2a", 0.7478, 0, 0.6263], ["Ge", "2a", 0.7795, 0, 0.4808], ["Ge", "2a", 0.8702, 0, 0.0582], ["Ge", "2a", 0.9038, 0, 0.9169], ["Si", "2a", 0.0295, 0, 0.8557], ["Si", "2a", 0.1222, 0, 0.9321], ["Si", "2a", 0.1537, 0, 0.7935], ["Si", "2a", 0.1549, 0, 0.2944], ["Si", "2a", 0.2475, 0, 0.3697], ["Si", "2a", 0.2467, 0, 0.8731], ["Si", "2a", 0.279, 0, 0.2312], ["Si", "2a", 0.2797, 0, 0.7366], ["Si", "2a", 0.372, 0, 0.3137], ["Si", "2a", 0.3721, 0, 0.8071], ["Si", "2a", 0.4039, 0, 0.6694], ["Si", "2a", 0.497, 0, 0.7498], ["Si", "2a", 0.4976, 0, 0.2463], ["Si", "2a", 0.5304, 0, 0.1109], ["Si", "2a", 0.623, 0, 0.1881], ["Si", "2a", 0.6228, 0, 0.6863], ["Si", "2a", 0.6539, 0, 0.5482], ["Si", "2a", 0.7482, 0, 0.1236], ["Si", "2a", 0.7762, 0, 0.9805], ["Si", "2a", 0.8741, 0, 0.5619], ["Si", "2a", 0.9033, 0, 0.4206], ["Si", "2a", 0.9959, 0, 0.4966]], "relaxed_in": "r²SCAN", "starting_structure": "a calculated one from the Open Quantum Materials Database"}, "values": {"trapping_energy_eV": 0.0}, "ground_state": {"method": "r²SCAN", "program": "our DFT code", "energy_above_hull_meV_per_atom": 7, "magnetic_order": "none"}, "notes_on_the_results": {"notes": ["No self-trapped hole was found. From the likeliest starting structure it spread too far to count as localised in both functionals, even when the forces that it exerts on the atoms were artificially increased. So the trapping energy is given as 0. A large polaron, wider than the cell, isn't ruled out.", "The remaining notes are on the crystal's structure and ground state.", "At its size, the gap in r²SCAN is typically 20 to 40% too narrow, by our tests, and can be under half the real one."]}, "run_times": {"this_property": ["Our DFT code, r²SCAN single point (32 atoms, 20 k-points): 22 s on 4 vCPUs (AMD EPYC).", "Our DFT code, r²SCAN DFPT Γ-point phonons, permittivity and Born charges with their ground state (32 atoms, 80 k-points, further k-points of its own for the field's response): 23 min on 16 vCPUs (AMD EPYC)."]}}